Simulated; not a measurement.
{"formula": "LiAgSnCl6", "space_group": "P-31c", "property": "orbital make-up of the electronic states", "method": {"name": "r²SCAN, with Löwdin's projections of the states", "program": "our DFT code", "known_error": "In our tests on 61 crystals, our DFT code and VASP agreed within 0.05 eV on a centre and 1 point on a share nine times in ten, but another choice of orbitals often changes a share by 10 to 60% of itself, and typically moves a centre by 0.1 eV, or by 0.3 for an early metal's d and 0.7 for a metal's p."}, "notes": ["Our DFT code projects the states on free atoms' orbitals, made orthogonal by Löwdin's method, and our own script averages over energy, so counts and shares are approximate.", "A shell's centre is the mean energy of the middle 80% of its filled states, over all its element's atoms, and its marks are the means around their 10% and 90% points. Its count includes its share of the bonds, so a formally empty shell has one too.", "Energies are from the valence-band top, and states are counted down to −12 eV, or −17 for Sn 5s, Sn 5p and Cl 3p. A shell may have gaps between its marks, so its centre is a mean and needn't be a level. Weight in a distant band can pull a mark far out, and the centre too.", "The shares of the highest filled and the lowest empty state are means over any states that are degenerate with them. Those within 0.3 eV can differ, since a flatter band nearby can outweigh that state.", "The rest of the states lies in shells that aren't named, such as most elements' outer s, or in no orbital, as between the atoms. Most metals' empty p shells aren't projected on, so their neighbours' counts and shares take in part of that weight.", "These states are calculated without spin–orbit coupling, which would split Sn 5p.", "The remaining notes are on the crystal's structure and ground state.", "r²SCAN puts Cu's and Ag's filled d levels too high, so such a compound's gap is typically 1 to 2 eV too narrow, and can close."], "values": {"filled_shells": {"Ag 4d": {"electrons_per_atom": 9.9, "centre_eV": -1.46, "lower_mark_eV": -2.9, "upper_mark_eV": -0.3}, "Sn 5s": {"electrons_per_atom": 1.1, "centre_eV": -8.42, "lower_mark_eV": -15.4, "upper_mark_eV": -6.4}, "Sn 5p": {"electrons_per_atom": 1.7, "centre_eV": null, "lower_mark_eV": null, "upper_mark_eV": -3.3}, "Cl 3p": {"electrons_per_atom": 5.5, "centre_eV": -2.31, "lower_mark_eV": -4.3, "upper_mark_eV": -0.9}}, "shares_within_0.3_eV_of_the_valence_band_top_percent": {"Ag 4d": 51, "Cl 3p": 46, "the rest": 2}, "shares_within_0.3_eV_of_the_conduction_band_bottom_percent": {"Cl 3p": 39, "Sn 5s": 36, "the rest": 25}, "shares_of_the_highest_filled_state_percent": {"Ag 4d": 49, "Cl 3p": 49, "the rest": 1}, "shares_of_the_lowest_empty_state_percent": {"Sn 5s": 34, "Cl 3p": 33, "the rest": 33}}, "structure": {"cell": {"a": 6.399, "c": 11.936}, "sites": [["Li", "2c", "1/3", "2/3", 0.25], ["Ag", "2b", 0, 0, 0], ["Sn", "2d", "2/3", "1/3", 0.25], ["Cl", "12i", 0.0112, 0.359, 0.6321]], "relaxed_in": "r²SCAN", "starting_structure": "a calculated one from the Alexandria database"}, "ground_state": {"method": "r²SCAN", "program": "our DFT code", "energy_above_hull_meV_per_atom": 8, "magnetic_order": "none"}, "notes_on_the_results": {"notes": ["Part of Sn 5p lies far down, among the s bands, which pull its lower mark down to −14.8 eV, and can pull its centre too, which comes out at −7.66 eV, so neither is given as a value."]}, "run_times": {"this_property": ["Our DFT code, r²SCAN single point with density of states (18 atoms, 75 k-points, 500-point k-mesh for the density of states): 24 s on 16 vCPUs (Intel Xeon)."]}}